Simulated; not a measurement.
{"formula": "Er3Cu4Sn4", "space_group": "Immm", "property": "Bader charges", "method": {"name": "r²SCAN, with Bader's analysis of the density", "program": "our DFT code", "known_error": "In our tests on ten compounds of lanthanides with 4f in the core, our DFT code's charge on the lanthanide was 0.03 to 0.08 e higher than VASP's, and no other element's differed by more."}, "notes": ["Sites are numbered by element in the order of the structure's list, and are given only where an element's atoms differ by 0.05 e or more.", "A Bader charge is not an oxidation state: in a salt it's usually smaller, and in an alloy it also counts how the atoms share the space.", "Our own script averages the atoms' charges, and gives any maximum of the density on a bond between two like atoms of a non-metal or metalloid to those atoms.", "Electrons between the atoms, as in an electride, count as an atom's unless the density has a maximum there.", "The values leave out spin–orbit coupling.", "The remaining notes are on the crystal's structure and ground state.", "Er is calculated as trivalent, with its 4f electrons held in the core, so their moment and levels are left out. Its PAW file is pslibrary's, regenerated with an added f projector that was set by agreement with VASP.", "r²SCAN puts grey tin, the reference for Sn, about 0.1 eV per atom too far below white tin, the metal (against the real difference in Mehl et al., arXiv:2010.07168). So a metal's formation energy can be about 0.1 eV too high for each Sn atom, as our fit to measured intermetallics also finds, with a wide scatter. That changes its energy above the hull only where elemental Sn is a competing phase.", "The ground state's values with spin–orbit coupling are our DFT code's without it, plus the changes that VASP finds in r²SCAN, since our DFT code can't add it with our PAW files that hold 4f electrons in the core."], "structure": {"cell": {"a": 4.412, "b": 6.894, "c": 14.533}, "sites": [["Er", "2a", 0, 0, 0], ["Er", "4j", 0.5, 0, 0.3686], ["Cu", "8l", 0, 0.3119, 0.3288], ["Sn", "4h", 0, 0.2032, 0.5], ["Sn", "4i", 0, 0, 0.2162]], "relaxed_in": "r²SCAN", "starting_structure": "a calculated one from the Materials Project"}, "values": {"mean_charges_e": {"Er": 1.55, "Cu": -0.37, "Sn": -0.79}, "charges_of_unlike_sites_e": {"Er1": 1.51, "Er2": 1.57, "Sn1": -1.05, "Sn2": -0.54}, "mean_basin_volumes_Å3": {"Er": 16.9, "Cu": 16.1, "Sn": 26.5}}, "ground_state": {"method": "r²SCAN", "program": "our DFT code", "energy_above_hull_meV_per_atom": 18, "magnetic_order_without_4f_moments": "none"}, "run_times": {"this_property": ["Our DFT code, r²SCAN single point with Bader charges (11 atoms, 432 k-points): 58 s on 4 vCPUs (AMD EPYC)."]}}